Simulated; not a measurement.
{"formula": "Zr2IrPd", "space_group": "Amm2", "property": "Bader charges", "method": {"name": "r²SCAN, with Bader's analysis of the density", "program": "our DFT code", "known_error": "In our tests on over 100 crystals, our DFT code's and VASP's mean charges of an element differed by 0.01 e in the median, and by about 0.3 e at most, in perchlorates, where our DFT code's match a calculation with all the electrons."}, "notes": ["A Bader charge is not an oxidation state: in a salt it's usually smaller, and in an alloy it also counts how the atoms share the space.", "Our own script averages the atoms' charges, and gives any maximum of the density on a bond between two like atoms of a non-metal or metalloid to those atoms.", "Electrons between the atoms, as in an electride, count as an atom's unless the density has a maximum there.", "The values leave out spin–orbit coupling."], "structure": {"cell": {"a": 4.401, "b": 3.263, "c": 10.337}, "sites": [["Zr", "2a", 0, 0, 0], ["Zr", "2b", 0.5, 0, 0.283], ["Ir", "2a", 0, 0, 0.7344], ["Pd", "2b", 0.5, 0, 0.5518]], "relaxed_in": "r²SCAN", "starting_structure": "a calculated one from the Open Quantum Materials Database"}, "values": {"mean_charges_e": {"Zr": 1.66, "Ir": -1.9, "Pd": -1.43}, "mean_basin_volumes_Å3": {"Zr": 13.7, "Ir": 24.9, "Pd": 21.9}}, "ground_state": {"method": "r²SCAN", "program": "our DFT code", "energy_above_hull_meV_per_atom": 18, "magnetic_order": "none"}, "notes_on_the_results": {"notes": ["The remaining notes are on the crystal's structure and ground state.", "The crystal lies 18 meV per atom above another structure of this formula, one built by analogy with a form of Zr₂IrZn, in space group P2_1/m."]}, "run_times": {"this_property": ["Our DFT code, r²SCAN single point with Bader charges (4 atoms, 3,000 k-points): 73 s on 4 vCPUs (Intel Xeon)."]}}